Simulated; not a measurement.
{"property": "adsorption energy", "adsorbate": "Ta(OMe)5", "adsorbate_name": "pentamethoxotantalum", "adsorbate_formula": "C5H15O5Ta", "surface": "bare Cu(111)", "series": ["Adsorption of compounds of Ta on bare Cu(111), changing the ligands", "Adsorption of Ta(OMe)5 on the metals, nitrides and oxides that meet in selective deposition, changing the surface"], "definition": "The energy of the slab with one adsorbate, less those of the relaxed clean slab and the free adsorbate, so that a negative one means binding. It has no zero-point, thermal or spin–orbit term.", "method": "Plane-wave PAW DFT, with a dipole correction and Gaussian smearing of 0.2 eV, extrapolated to none. r²SCAN+rVV10 relaxed the slabs at a cutoff of 570 eV with a shifted 2×2 mesh, and their energies are single points with a shifted 3×3 mesh. rev-vdW-DF2 and vdW-DF2 each relaxed the lowest structure and its references again, with no search of its own (so a looser form may be lower in it) and with the slab scaled to its own lattice, at 510 eV (570 for vdW-DF2). The free adsorbate is in a box, at Γ with 0.01 eV of smearing, relaxed from a conformer that the learned potential OrbMol chose. The DFT code's cutoffs are the middle of a smooth edge, and its single points have its search for lower electronic states. The slab's runs have no spin.", "slab": "The slab was cut from the bulk crystal, with 4 atomic layers. The lowest 2 are held at the bulk's places. Its pattern was then repeated in a wider cell. Its cell has 108 Cu, and one adsorbate on one side, which is 0.67 per nm².", "search": "The learned potential PET-MAD with D3 and another learned potential proposed poses from 240 starts and 48 further moves. DFT took a few steps in 10 trials, and went on to relax 4. The search was for the whole molecule, and didn't look for its reactions, whose products may lie much lower. Starts were put in contact, so a barrier may lie between the gas and a structure here.", "known_errors": "Against 16 measured energies of NH₃ and small organic molecules on Cu, Ag, Au and Pt, r²SCAN+rVV10 failed our check. It missed them by 0.22 eV on average (31% of their mean), always binding too strongly, and changes between like cases by 0.22 eV (42%). The other methods' errors in the energies were 11% in rev-vdW-DF2, 34% in vdW-DF2 and 55% in RPBE (4 cases). None of those adsorbates had Ta. Against the RPA on its own structures, on Cu, Ru, Mo and TiN, r²SCAN+rVV10 bound molecules more strongly by 0.42 eV on average (44%, in 38 cases), and atoms and radicals by 0.45 eV (12%, in 17). rev-vdW-DF2 did so by 21% and 13%. In 70 random cases, two searches that were at least as thorough as this one differed by over 0.05 eV in five (by up to 1.2 eV, or about 50%), and in a sixth only one of them found a minimum with the molecule whole. So a lower structure is missed in a few per cent or more. In 25 cases, 1.3 to 2 times the area moved the energy by 0.02 eV on average (1%), and 0.19 at most. On ten metallic faces two more held layers moved CO's and O's energies by 0.06 eV on average (2%), and by 0.13 at most.", "notes": ["The energies count from a single molecule, but its vapour can be largely dimers or larger clusters, from which it would bind less strongly."], "adsorption_energy_eV": {"r²SCAN+rVV10": -1.52, "rev-vdW-DF2": -0.99, "vdW-DF2": -0.58}, "agreement": "The 3 functionals agree on the sign. They span 0.94 eV, or 62% of r²SCAN+rVV10's value.", "log10_of_the_desorption_rate_per_s": {"about": "Only an estimate, which takes the binding energy for the barrier. Its prefactor of 1e16 per second is assumed, and could be off by two or three powers of ten. Each 0.1 eV of error in the energy is about another, and r²SCAN+rVV10 mostly binds too strongly, so the true rate is probably higher, and may lie outside the range. A reaction may come first.", "150 °C": {"r²SCAN+rVV10": -2, "range_over_the_functionals": [-2, 9]}, "300 °C": {"r²SCAN+rVV10": 3, "range_over_the_functionals": [3, 11]}}, "in_r²SCAN+rVV10": {"geometry": {"about": "A bond here is a distance within 0.4 Å of the sum of two covalent radii, or 0.3 Å with H.", "binding": "Its Ta is bonded to 1 Cu of the surface; 3 of its O are each bonded to 1 Cu of the surface.", "bonds_to_the_surface": {"adsorbate Ta (which had bonds to 5 O) to surface Cu": {"ang": [2.81], "bond_index_ICOBI": [0.24]}, "adsorbate O (which had bonds to 1 C and 1 Ta) to surface Cu": {"ang": [2.1, 2.12, 2.15], "bond_index_ICOBI": [0.11, 0.11, 0.12]}}, "height_of_its_lowest_O_over_the_outermost_Cu_ang": 2.17, "its_most_changed_bonds_free_and_adsorbed_ang": {"Ta–O": [[1.918, 2.012], [1.909, 1.995], [1.918, 1.993], [1.923, 1.874]], "C–O": [[1.396, 1.417], [1.409, 1.426], [1.407, 1.422], [1.398, 1.395]]}, "largest_move_in_the_slab_but_for_H_ang": {"Cu": 0.16}, "shortest_distance_to_its_periodic_images_ang": 5.38}, "parts_of_the_energy_eV": {"straining_the_slab": 0.17, "straining_the_adsorbate": 1.2, "between_its_periodic_images_without_the_slab": 0.0, "joining_the_two_in_those_shapes": -2.89}, "rVV10's_term_within_the_whole_eV": -0.94, "bader_charges_e": {"net_on_the_adsorbate's_atoms": -0.15, "at_its_closest_bonds_before_and_after": {"adsorbate Ta (which had bonds to 5 O)": [2.96, 2.85], "adsorbate O (which had bonds to 1 C and 1 Ta)": [-1.19, -1.19], "surface Cu": [-0.03, -0.23]}}, "dipole_of_the_free_adsorbate_debye": 0.95, "work_function_clean_and_covered_eV": [4.94, 3.63], "d_band_centre_of_the_clean_site_from_the_fermi_level_eV": {"Cu": -2.6}, "other_relaxed_structures": [{"binding": "Its Ta is bonded to 1 Cu of the surface; 2 of its O are each bonded to 1 Cu of the surface.", "closest_bonds": ["adsorbate Ta (which had bonds to 5 O) to surface Cu, 2.90 Å", "adsorbate O (which had bonds to 1 C and 1 Ta) to surface Cu, 2.03 Å"], "energy_from_the_same_zero_eV": -1.47}, {"binding": "3 of its O are each bonded to 1 Cu of the surface.", "closest_bonds": ["adsorbate O (which had bonds to 1 C and 1 Ta) to surface Cu, 2.11 Å", "adsorbate O (which had bonds to 1 C and 1 Ta) to surface Cu, 2.23 Å"], "energy_from_the_same_zero_eV": -1.37}], "structure": {"about": "In Å, from the slab's nearest atom, with z along the outward normal.", "cell_ang": [[13.081, 0.0, 0.0], [-6.541, 11.329, 0.0], [0.0, 0.0, 30.0]], "adsorbate": ["Ta -0.10 1.64 2.48", "C 0.76 -1.29 2.72", "O -0.03 -0.31 2.08", "H 0.62 -1.21 3.80", "H 1.82 -1.15 2.48", "H 0.45 -2.29 2.39", "C -2.94 0.62 2.89", "O -2.06 1.48 2.16", "H -3.97 0.82 2.58", "H -2.84 0.82 3.96", "H -2.69 -0.43 2.69", "C 2.84 2.28 2.92", "O 1.89 1.52 2.19", "H 3.84 1.87 2.73", "H 2.83 3.33 2.60", "H 2.63 2.22 3.99", "C 0.18 4.81 3.25", "O -0.02 3.46 2.94", "H 0.99 4.92 3.96", "H -0.74 5.23 3.66", "H 0.44 5.36 2.33", "C -0.18 1.83 5.55", "O -0.15 1.15 4.32", "H 0.63 1.47 6.19", "H -0.07 2.91 5.41", "H -1.13 1.63 6.05"], "nearest_atoms_of_the_slab": ["Cu 0.00 0.00 0.00", "Cu -2.18 1.34 0.05", "Cu 2.18 1.33 0.07", "Cu 0.01 5.11 -0.12", "Cu 0.01 -2.52 -0.14", "Cu 2.23 -1.24 -0.13", "Cu 0.00 2.61 -0.15", "Cu -4.37 0.05 -0.11", "Cu 2.20 3.87 -0.12", "Cu -2.21 -1.25 -0.12", "Cu 4.39 2.58 -0.10", "Cu 2.19 6.35 -0.09", "Cu -4.38 2.58 -0.10", "Cu -2.17 3.87 -0.10", "Cu 0.01 7.61 -0.09", "Cu 2.19 -3.74 -0.10", "Cu 4.38 0.05 -0.09", "Cu 4.37 5.09 -0.09", "Cu 0.00 -5.00 -0.09", "Cu -2.17 6.36 -0.09", "Cu -6.54 1.31 -0.09", "Cu -4.37 -2.47 -0.09", "Cu 4.38 -2.47 -0.09", "Cu -2.18 -3.74 -0.09"]}}, "as_the_other_functionals_relaxed_it": {"rev-vdW-DF2": {"lattice_longer_by_percent": 1.3, "bond_from_its_Ta_to_Cu_ang": 2.85}, "vdW-DF2": {"lattice_longer_by_percent": 5.4, "binding": "No atom of it is within bonding distance of the surface, and it has no ordinary hydrogen bond.", "distance_from_its_H_to_Cu_ang": 2.62}}, "orbital_levels_from_the_vacuum_eV": {"about": "An empty level within 1.2 eV of the vacuum is left out.", "r²SCAN+rVV10": {"free_adsorbate": {"highest_filled": -6.45}}}, "runs_below": "They are those on the slab with its adsorbate, and any that ran out of memory. The references' had like inputs, and are left out with their warnings. The first steps were stopped after six on purpose, which the DFT code can call a failure.", "run_times": ["run in the DFT code that needed more memory, 10 runs: 87 to 458 s each on 8 vCPUs (AMD EPYC).", "relaxations with a learned potential, and not DFT (134 atoms): 53 s on one shared H100.", "search for poses with the learned potential PET-MAD-S 1.6.0 and D3 (134 atoms): 1,689 s on 16 vCPUs (Intel Xeon).", "r²SCAN+rVV10 first steps from several poses in the DFT code, 3 runs (134 atoms): 980 to 2,277 s each on 16 vCPUs (AMD EPYC).", "r²SCAN+rVV10 relaxation, 4 runs (134 atoms): 1,118 to 1,707 s each on 16 vCPUs (AMD EPYC).", "r²SCAN+rVV10 single point, 4 runs (134 atoms): 570 to 1,351 s each on 16 vCPUs (AMD EPYC).", "rev-vdW-DF2 relaxation (134 atoms): 896 s on 16 vCPUs (AMD EPYC).", "rev-vdW-DF2 single point (134 atoms): 139 s on 16 vCPUs (AMD EPYC).", "vdW-DF2 relaxation (134 atoms): 2,167 s on 16 vCPUs (AMD EPYC).", "vdW-DF2 single point (134 atoms): 113 s on 32 vCPUs (AMD EPYC)."]}